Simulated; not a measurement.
{"formula": "CaGe(BO3)2", "space_group": "R-3", "property": "lattice thermal conductivity", "of": {"temperature_K": 600}, "method": {"name": "the phonons' Boltzmann equation with three-phonon, four-phonon and isotope scattering, and wave-like tunnelling between branches, on forces from r²SCAN", "program": "The DFT code, phono3py 4.13 and FourPhonon 1.3, with our own scripts for the force constants", "known_error": "In our test of r²SCAN near 300 K on 44 crystals that are bonded in three dimensions, it lay typically 13% above single crystals' measured values and 50% above polycrystals', and one in ten was off by a factor of 2."}, "notes": ["The crystal is taken as perfectly ordered, and any mixing of its elements on one kind of site, as in a solid solution, would usually lower the conductivity, and greatly if their masses differ widely.", "The conductivity is a mean over directions, for the perfect lattice as it is at 0 K, whether or not that survives to this temperature.", "The force constants were fitted to the forces in 142 randomly displaced supercells, with Born charges found by perturbation theory with r²SCAN.", "The strongest bonds set the cubic forces' share, which says little of a loosely held atom.", "The carriers' medians are weighted by the heat that each mode carries, and that of the free path needn't be the product of the other two. These medians follow whichever modes still carry the heat, so more scattering can raise them.", "Branches are counted from the lowest at each wavevector.", "The phonons' mesh has 1,089 wavevectors, and a listed mode's share of the heat is that of all its equivalent wavevectors together. The modes nearest Γ also stand for the longer waves that the mesh misses, so their shares, and those of the lowest frequencies, depend on the mesh.", "Tunnelling between branches is in the conductivity, and is left out of the shares of the heat and of the medians.", "Wavevectors q are in the reciprocal axes of the conventional cell.", "The remaining notes are on the crystal's structure and ground state.", "The gap in r²SCAN is typically 20 to 30% too narrow, by our tests."], "values": {"conductivity_W_per_m_K": 6.4, "conductivity_by_axis_W_per_m_K": {"a": 7.6, "b": 7.6, "c": 4.1}, "isotopically_pure_conductivity_W_per_m_K": 6.5, "conductivity_in_100_nm_grains_W_per_m_K": 5.0, "conductivity_by_axis_within_one_100_nm_grain_W_per_m_K": {"a": 6.0, "b": 6.0, "c": 2.9}, "frequency_below_which_heat_is_carried_in_100_nm_grains_cm-1": {"50%": 116, "90%": 286}, "percent_of_heat_by_the_lowest_three_branches_in_100_nm_grains": 75, "lattice_thermal_diffusivity_mm2_per_s": 1.8, "isochoric_heat_capacity_MJ_per_m3_K": 3.47, "heat_carriers": {"median_free_path_nm": 19, "median_speed_km_per_s": 4.1, "median_lifetime_ps": 3.9, "percent_of_heat_capacity_that_carries_half_the_heat": 0.9}, "frequency_below_which_heat_is_carried_cm-1": {"50%": 99, "90%": 250}, "percent_of_heat_by_frequency_cm-1": {"0 to 50": 18, "50 to 100": 33, "100 to 150": 25, "150 to 200": 10, "200 to 250": 4, "250 to 300": 3, "300 to 350": 2, "350 to 400": 0, "over 400": 5}, "percent_of_heat_by_branch": {"1": 24, "2": 30, "3": 28, "4": 3, "5": 3, "6": 2, "7 to 30": 11}, "modes_that_carry_the_most_heat": [{"branch": 3, "at": "q = (1/11, 0, 0)", "equivalent_wavevectors": 6, "frequency_cm-1": 70, "speed_km_per_s": 9.2, "lifetime_ps": 11, "percent_of_heat": 6.6}, {"branch": 2, "at": "q = (1/11, 0, 0)", "equivalent_wavevectors": 6, "frequency_cm-1": 43, "speed_km_per_s": 5.8, "lifetime_ps": 17, "percent_of_heat": 3.9}, {"branch": 3, "at": "q = (0, 0, 1/3)", "equivalent_wavevectors": 2, "frequency_cm-1": 46, "speed_km_per_s": 6.3, "lifetime_ps": 33, "percent_of_heat": 3.2}, {"branch": 1, "at": "q = (1/11, 0, 1/3)", "equivalent_wavevectors": 6, "frequency_cm-1": 43, "speed_km_per_s": 4.1, "lifetime_ps": 28, "percent_of_heat": 2.9}, {"branch": 1, "at": "q = (0, 1/11, 1/3)", "equivalent_wavevectors": 6, "frequency_cm-1": 45, "speed_km_per_s": 4.4, "lifetime_ps": 22, "percent_of_heat": 2.5}, {"branch": 2, "at": "q = (1/11, 0, 1/3)", "equivalent_wavevectors": 6, "frequency_cm-1": 43, "speed_km_per_s": 4.7, "lifetime_ps": 16, "percent_of_heat": 2.1}, {"branch": 3, "at": "q = (0, 1/11, 1/3)", "equivalent_wavevectors": 6, "frequency_cm-1": 76, "speed_km_per_s": 8.1, "lifetime_ps": 5.4, "percent_of_heat": 2.1}, {"branch": 3, "at": "q = (1/11, 0, 1/3)", "equivalent_wavevectors": 6, "frequency_cm-1": 82, "speed_km_per_s": 8.2, "lifetime_ps": 4.4, "percent_of_heat": 1.8}], "heat_capacity_weighted_anharmonic_linewidth_percent_of_frequency": 2.3, "cubic_forces_at_classical_thermal_displacements_percent_of_harmonic": 18, "four_phonon_percent_of_heat_carrying_phonons_scattering": 7, "tunnelling_percent_of_conductivity": 8}, "structure": {"cell": {"a": 4.708, "c": 15.637}, "sites": [["Ca", "3a", 0, 0, 0], ["Ge", "3b", 0, 0, 0.5], ["B", "6c", 0, 0, 0.2335], ["O", "18f", 0.0207, 0.4013, 0.9042]], "relaxed_in": "r²SCAN", "starting_structure": "a calculated one, made by putting other elements into a structure from the Materials Project or the Crystallography Open Database and relaxing it with the learned potential PET-OMat"}, "ground_state": {"method": "r²SCAN", "program": "dft", "energy_above_hull_meV_per_atom": 6, "magnetic_order": "none"}, "notes_on_the_results": {"notes": ["The conductivity would be 8% higher without four-phonon scattering, and unchanged in the relaxation-time approximation.", "Our own correction for the longest sound waves, which phono3py's mesh samples poorly, gives 12% of the conductivity.", "The grains' walls are taken to scatter every phonon. The conductivity in grains includes 0.48 W/(m K) of tunnelling, which was calculated again with the walls' scattering added to the modes' widths. The values by axis within one grain include tunnelling.", "Tunnelling isn't calculated again for the mean values without four-phonon scattering and with one isotope of each element, but is held at 0.48 W/(m K).", "By the fitted force constants, the lowest optical mode at Γ is 187 cm⁻¹, moving the atoms mostly perpendicular to c, with 70% of its kinetic energy on Ca and 22% on O; and the lowest mode of the waves that double the cell, at q = (0, 0, 3/2), is 90 cm⁻¹, moving the atoms mostly perpendicular to c, with 49% of its kinetic energy on O, 41% on Ge and 11% on B. A mode can be low because its atoms are heavy, so these shares needn't show which atom is held most loosely.", "A separate calculation of its harmonic spectrum, by frozen waves, found no imaginary mode at its own wavevectors."]}, "run_times": {"this_property": ["Drawing of randomly displaced supercells: 2 s on 4 vCPUs (AMD EPYC).", "r²SCAN single point, 132 runs: from 5 s (30 atoms, 12 k-points) to 24 s (50 atoms, 9 k-points) on 4 vCPUs (AMD EPYC), summing to 28 min.", "r²SCAN single point, 14 runs (50 atoms, 12 k-points): 6 to 13 s each on 16 vCPUs (AMD EPYC), summing to 2.1 min.", "r²SCAN DFPT permittivity and Born charges with their ground state (10 atoms, 100 k-points, further k-points of its own for the field's response): 8 s on 4 vCPUs (AMD EPYC 9R45).", "phono3py and FourPhonon, phonon Boltzmann transport with three-phonon scattering and randomly sampled four-phonon processes, after a fit of force constants to given forces (10 atoms, 1,089 three-phonon q-points): 3.2 min on 16 vCPUs (Intel Xeon).", "Together these used 3.3 vCPU-hours."]}}